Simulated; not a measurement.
{"property": "core-level binding energies and their shifts (XPS)", "surface": "bare Si₀.₅Ge₀.₅(100), with buckled dimers (p(2×2))", "species": "ZnEt2 (diethylzinc), adsorbed whole. Its Zn is bonded to 1 Ge of the surface.", "structure_from": "r²SCAN+rVV10 in our DFT code relaxed it, after a search with a learned potential. It's the lowest structure found in which the adsorbate stays whole, but the search also met a lower product of a reaction. In that functional it lies at -0.83 eV from the clean slab and the free adsorbate.", "series": ["Core levels after adsorption of ZnEt2 on the bare (100) faces of group IV, changing the crystal", "Core levels after adsorption of ZnEt2 on Si₀.₅Ge₀.₅(100), changing how the surface is ended"], "slab": "The slab was cut from the bulk crystal, with 7 atomic layers and an H-capped back. The lowest 2 layers and their H are held. Here its cell has 28 Si, 28 Ge, 26 H, Zn and 4 C in all, on 1.22 nm², which makes 0.82 of the added species per nm². The alloy is one random arrangement, with each layer half Ge and every dimer Si–Ge, whereas Ge gathers at a real face.", "definition": "A binding energy is the energy that takes one electron out of that atom's core shell, with the other electrons relaxed and the nuclei held, as in the main line of an X-ray photoelectron spectrum (XPS). It counts from the clean face's vacuum level, with the substrate's own lines held where they are on the clean face, as spectra are aligned in practice. A measured spectrum counts from the sample's Fermi level, and so lies several eV lower, so it's the distances between the lines here, the substrate's included, that compare with one. A shift is this line less the other, so that a positive one is a higher binding energy. Its initial-state part is the change in the depth of the shell's Kohn–Sham level without a hole, and its final-state part is the rest, which is negative where the hole is better screened. Satellites, multiplets and vibrations are left out.", "method": "Plane-wave PAW DFT in VASP 6.6.1, in r²SCAN, HSE06 and PBEsol, all on that one structure, with a cutoff of 450 eV, real-space projectors, Gaussian smearing of 0.05 eV, a shifted 2×2 mesh, and the Coulomb kernel cut off across the vacuum. The PAW files are Si_GW, Ge_d, H, Zn and C. Each energy is the difference of two self-consistent total energies, with and without the hole (ΔSCF). The hole is spherical and has no spin, and the rest of the core is frozen. The runs have no spin. The electron leaves the slab. Our own classical correction turns the thin slab, with a hole in every cell, into a thick solid with one hole. It treats the hole as a charge in a layered dielectric (after Komsa and Pasquarello, Phys. Rev. Lett. 110, 095505, 2013), whose permittivity is the slab's own answer to a field in r²SCAN. With a hole the bands' fillings are held, with few or no empty bands, so VASP's warnings of too few bands and of their order are expected. The energy is minimised until a step gains under 3 meV, or for at most 16 steps (twice, if those still gain over 30), in PBEsol from the ground state's orbitals, and then in each other functional from the last one's. That aims at the state which grows out of the ground state, though where the hole pulls an empty level down, electrons can drift into it. Ge's 3d shell is in the valence, so a hole in its 3p shell stands in for one in 3d. HSE06 took one point of that mesh, plus r²SCAN's change from there to the whole mesh. Charges are Bader's, from critic2, and count the hole's own. They're only a rough guide to a shift, since a hole makes its atom's basin swell, and the border between two atoms of one element moves easily. So a species' gain of Bader electrons overstates what the hole draws from the slab, most of all where its atom is bonded to the surface. A bond here is a distance within about 0.4 Å of the sum of two covalent radii.", "scale": "The calculation gives only differences, so each functional is made to match one measured line of each element, which no shift depends on: Zn 2p3/2 at 1021.8 eV from the Fermi level in zinc (as given by the X-Ray Data Booklet), with HSE06 made to match r²SCAN on ZnMe2 gas instead; C 1s at 290.84 eV in CH4 gas (as given by Wang and Chong, 2025); Ge 3d5/2 at 36.85 eV in GeH4 gas (our estimate from the unresolved doublet's 36.9 eV in Perry and Jolly, 1973, on a later calibration); Si 2p3/2 at 107.1 eV in SiH4 gas (our estimate from the 107.3 eV that Ozaki et al., 2016 give for Si 2p, which we take for the doublet's centre). ", "known_errors": "Our lab check was on bare and ended faces of Si, Ge, diamond and SiC, small organic molecules on Si and Ge, and bare III–V faces. r²SCAN missed 31 measured shifts between two lines of one element in one sample by 0.12 eV on average, or 25% of their mean size (HSE06 by 0.12 eV and PBEsol by 0.14 eV), and by 0.6 at most, and had the right sign in 24 of the 25 of 0.2 eV or more. It missed 6 distances between lines of unlike elements by 0.17 eV on average, or 0.06% (HSE06 by 0.16 eV and PBEsol by 0.24 eV), and by 0.3 at most. In a change of those from one species or surface to another it missed by 0.23 eV, or 25% of the changes' mean size. That met our own marks. It had no case like this one, with such a species on this sort of substrate, so these values' errors may be larger. The scale of Zn is set in a metallic crystal, and carries over to other materials less well. On such scales r²SCAN's binding energies of gases were off from measurements by -0.1 to +0.1 eV for Sn, -1.2 to -0.3 eV for Ti, -1.1 to -0.3 eV for Cr, +0.3 to +0.4 eV for Fe and +0.2 to +0.9 eV for Co (at most 0.3%), and no other element was tested. A distance between such a line and another element's has that error too, and shifts between like compounds should be surer. On the molecules by which we chose the PAW files, r²SCAN's shifts differed on average from those of all-electron PySCF, whose whole core relaxes, by 0.14 eV for Zn (6%; 3 molecules; 0.29 eV in the final-state part alone), 0.05 eV for C (1%; 10 molecules; 0.03 eV in the final-state part alone), 0.04 eV for Ge (1%; 5 molecules; 0.10 eV in the final-state part alone) and 0.18 eV for Si (7%; 6 molecules; 0.11 eV in the final-state part alone). In tests on a few insulators and semiconductors, a line moved by 0.03 eV on average and 0.16 at most with the holes twice as far apart, at the same coverage (21 holes, in PBEsol); by 0.03 eV on average and 0.10 at most with a thicker slab (9 holes, in PBEsol); by 0.01 eV on average and 0.08 at most with a finer k-mesh (15 holes, in PBEsol); by 0.03 eV on average and 0.13 at most with a cutoff of 600 eV and exact projectors (9 holes, in r²SCAN). Between our thin slabs of one compound, the distance of the substrate's own lines from each other varies by up to about 0.4 eV (0.7 in SrTiO₃). No shift of a surface species from a free molecule was checked against measurements, and such a one also has the error of the face's vacuum level. The lines are for this coverage, and include the field of the species in the other cells. In three PBEsol tests outside metals, a quarter of the coverage moved a line by 0.14 to 0.37 eV, or 14 to 27% of the species' change to the vacuum level. A line also depends on its structure: bonds 0.02 Å shorter moved one molecule's Hf 4f by 0.22 eV.", "substrate": {"about": "Its own lines are of a hole on one atom near the clean slab's middle, which is only 4 Å under its outermost atoms, moved by their initial-state shifts to the mean of that element's atoms there.", "binding_energy_eV": {"Si 2p3/2": {"r²SCAN": 104.21, "HSE06": 104.23, "PBEsol": 104.29}, "Ge 3d5/2": {"r²SCAN": 33.92, "HSE06": 33.94, "PBEsol": 33.93}}, "standard_deviation_of_those_atoms'_levels_in_r²SCAN_eV": {"Si": 0.13, "Ge": 0.08}, "electronic_permittivity_in_the_slab's_middle_in_r²SCAN": 14.8, "change_of_the_vacuum_level_from_the_clean_face's_in_r²SCAN_eV": -0.1}, "lines": [{"line": "Zn 2p3/2", "atom": "Zn1", "which_is": "Zn in ZnEt2, bonded to 2 C, and to Ge of the surface", "atoms_like_it_with_itself": 1, "bond_lengths_ang": {"C": [1.95, 1.95], "surface Ge": [2.79]}, "height_over_the_clean_face's_outermost_heavy_atom_ang": 1.5, "binding_energy_eV": {"r²SCAN": 1026.28, "HSE06": 1026.24, "PBEsol": 1026.19}, "shifts": [{"from": "free ZnEt2's Zn bonded to 2 C", "eV": {"r²SCAN": -2.13, "HSE06": -2.16, "PBEsol": -2.18}, "initial-state_part_in_r²SCAN_eV": 0.06, "final-state_part_in_r²SCAN_eV": -2.19}], "in_r²SCAN": {"bader_charge_without_and_with_the_hole_e": [0.71, 1.2], "species'_gain_of_bader_electrons_with_the_hole": 0.26, "correction_for_the_hole's_images_already_included_eV": 2.59}}, {"line": "C 1s", "atom": "C2", "which_is": "C in ZnEt2, bonded to 2 H, C and Zn", "atoms_like_it_with_itself": 2, "bond_lengths_ang": {"H": [1.1, 1.1], "C": [1.53], "Zn": [1.95]}, "height_over_the_clean_face's_outermost_heavy_atom_ang": 1.6, "binding_energy_eV": {"r²SCAN": 287.84, "HSE06": 287.83, "PBEsol": 287.95}, "shifts": [{"from": "free ZnEt2's C bonded to 2 H, C and Zn", "eV": {"r²SCAN": -1.62, "HSE06": -1.64, "PBEsol": -1.67}, "initial-state_part_in_r²SCAN_eV": 0.22, "final-state_part_in_r²SCAN_eV": -1.84}], "in_r²SCAN": {"bader_charge_without_and_with_the_hole_e": [-0.32, -1.16], "species'_gain_of_bader_electrons_with_the_hole": 0.16, "correction_for_the_hole's_images_already_included_eV": 2.68}}, {"line": "C 1s", "atom": "C3", "which_is": "C in ZnEt2, bonded to 3 H and C", "atoms_like_it_with_itself": 2, "bond_lengths_ang": {"H": [1.09, 1.1, 1.1], "C": [1.53]}, "height_over_the_clean_face's_outermost_heavy_atom_ang": 2.2, "binding_energy_eV": {"r²SCAN": 288.95, "HSE06": 288.94, "PBEsol": 288.92}, "shifts": [{"from": "free ZnEt2's C bonded to 3 H and C", "eV": {"r²SCAN": -1.42, "HSE06": -1.43, "PBEsol": -1.49}, "initial-state_part_in_r²SCAN_eV": 0.3, "final-state_part_in_r²SCAN_eV": -1.72}], "in_r²SCAN": {"bader_charge_without_and_with_the_hole_e": [0.1, -1.1], "species'_gain_of_bader_electrons_with_the_hole": 0.13, "correction_for_the_hole's_images_already_included_eV": 2.81}}, {"line": "Ge 3d5/2", "atom": "Ge4", "which_is": "surface Ge bonded to 3 Si, and to Zn of the species", "atoms_like_it_with_itself": 1, "bond_lengths_ang": {"Si": [2.43, 2.45, 2.47], "species Zn": [2.79]}, "height_over_the_clean_face's_outermost_heavy_atom_ang": -0.1, "binding_energy_eV": {"r²SCAN": 33.35, "HSE06": 33.41, "PBEsol": 33.42}, "shifts": [{"from": "the substrate's own line", "eV": {"r²SCAN": -0.57, "HSE06": -0.52, "PBEsol": -0.51}, "initial-state_part_in_r²SCAN_eV": -0.57, "final-state_part_in_r²SCAN_eV": 0.0}], "in_r²SCAN": {"bader_charge_without_and_with_the_hole_e": [-0.11, -0.54], "correction_for_the_hole's_images_already_included_eV": 2.28}}], "agreement_of_the_functionals": {"shifts_whose_sign_they_agree_on": 4, "shifts_whose_sign_they_disagree_on": 0, "their_mean_span": "0.06 eV, or 4% of the shifts' mean size"}, "clean_face's_top_atoms'_binding_energies_in_r²SCAN_eV": ["Ge bonded to Si and 2 Ge, 0.0 Å deep: 33.40", "Ge bonded to 2 Si and Ge, 0.0 Å deep: 33.38", "Ge bonded to 3 Si, 0.1 Å deep: 33.32", "Ge bonded to Si and 3 Ge, 1.5 Å deep: 33.81"], "structure": {"about": "In Å, with z along the outward normal. The atoms with lines are numbered, and the rest of the species and the slab's nearest atoms follow.", "cell_ang": [[11.067, 0.0, 0.0], [0.0, 11.067, 0.0], [0.0, 0.0, 23.0]], "atoms": ["Zn1 0.00 0.00 0.00", "C2 1.31 1.44 0.12", "C3 2.67 1.06 0.70", "Ge4 1.50 -1.69 -1.65", "H 3.39 1.89 0.66", "H 2.60 0.75 1.74", "H 3.12 0.22 0.16", "H 1.44 1.84 -0.90", "H 0.88 2.27 0.69", "C -1.28 -2.59 0.62", "C -1.54 -1.20 0.04", "H -1.02 -2.55 1.68", "H -2.16 -3.24 0.53", "H -0.44 -3.09 0.12", "H -1.89 -1.30 -1.00", "H -2.36 -0.72 0.57", "Si 3.22 -3.22 -2.41", "Si 2.45 0.04 -3.10", "Si -0.19 -2.61 -3.20", "Si -3.15 0.24 -3.17", "Ge -0.22 3.10 -2.99", "Si -1.02 -4.63 -2.37", "Si 4.50 0.89 -2.41", "Ge 6.24 -0.60 -1.52", "Ge 0.70 4.90 -1.48", "Si -1.68 -1.18 -4.40", "Ge 1.13 1.57 -4.39"]}, "run_times": ["the ground state of a slab in VASP, in PBEsol and then r²SCAN, with its answer to a field (87 atoms): 1,076 s on 16 vCPUs (AMD EPYC).", "the ground state of a slab in VASP, in PBEsol and then r²SCAN and then HSE06 (87 atoms): 1,793 s on 16 vCPUs (AMD EPYC).", "a core hole of a slab in VASP, in PBEsol and then r²SCAN, 4 runs (87 atoms): 393 to 516 s each on 16 vCPUs (AMD EPYC, Intel Xeon).", "a core hole of a slab in VASP, in PBEsol and then r²SCAN and then HSE06, 4 runs (87 atoms): 842 to 1,219 s each on 16 vCPUs (AMD EPYC)."]}